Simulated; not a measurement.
{"formula": "Sr3CaMn3TiO12", "space_group": "Pma2", "property": "magnetic ground state among collinear orders", "method": {"name": "r²SCAN+U (U = 1.7 eV on Mn and 1.4 eV on Ti)", "program": "dft", "known_error": "On oxides and halides with a U in our tests, it told rightly whether a magnet has a net moment or is an antiferromagnet in 158 of 184, missed measured ordered moments by 0.3 μB on average, and gave an order to 10 of 11 that really have none. Its competing phases and elements may have used any of our builds. Put on one zero, their energies agreed within 0.13 meV per atom in nine of ten, but about one magnetic run in fifty ended in another state."}, "notes": ["The moments are spins alone, and a site's is that within a sphere whose radius is about 0.4 of its atom's shortest bond.", "A label such as Mn1 counts that element's sites, in the structure's order.", "In our tests on oxides, the gap in r²SCAN with a U missed measured ones by 0.5 eV on average, and was about as often too wide as too narrow."], "caution": "Some of these results are doubtful; see the notes after them.", "values": {"magnetic_order": "antiferromagnetic", "kind_of_order_is_decided_in_this_method": true, "net_moment_μB_per_formula_unit": 0.0, "site_moments_μB": {"Mn1": [2.53, -2.53], "Mn2": [2.52, -2.52], "Mn3": [2.51, -2.51]}, "list_of_orders": [{"order": "the ground state's order (spins opposed in all of the Mn1–Mn3 pairs at 3.80 Å, all of the Mn1–Mn1 pairs at 3.81 Å, all of the Mn2–Mn2 pairs at 3.81 Å, all of the Mn1–Mn2 pairs at 3.82 Å and all at 3.87 Å)", "energy_meV_per_magnetic_atom": -37}, {"order": "spins opposed in half of the Mn1–Mn3 pairs at 3.80 Å, all of the Mn1–Mn1 pairs at 3.81 Å, all of the Mn2–Mn2 pairs at 3.81 Å, all of the Mn1–Mn2 pairs at 3.82 Å and all at 3.87 Å", "energy_meV_per_magnetic_atom": -36}, {"order": "spins opposed in none of the Mn1–Mn3 pairs at 3.80 Å, all of the Mn1–Mn1 pairs at 3.81 Å, all of the Mn2–Mn2 pairs at 3.81 Å, all of the Mn1–Mn2 pairs at 3.82 Å and all at 3.87 Å", "energy_meV_per_magnetic_atom": -36}, {"order": "parallel spins", "energy_meV_per_magnetic_atom": 0}]}, "structure": {"cell": {"a": 7.605, "b": 7.594, "c": 7.659}, "sites": [["Sr", "2c", 0.25, 0.2474, 0.0007], ["Sr", "2c", 0.25, 0.2471, 0.4941], ["Sr", "2c", 0.25, 0.7518, 0], ["Ca", "2c", 0.25, 0.7543, 0.492], ["Mn", "2a", 0, 0, 0.2487], ["Mn", "2a", 0, 0, 0.7451], ["Mn", "2b", 0, 0.5, 0.2482], ["Ti", "2b", 0, 0.5, 0.7441], ["O", "2a", 0, 0, 0.4965], ["O", "2a", 0, 0, 0.9983], ["O", "2b", 0, 0.5, 0.0017], ["O", "2b", 0, 0.5, 0.4925], ["O", "2c", 0.25, 0.53, 0.7406], ["O", "2c", 0.25, 0.478, 0.2476], ["O", "2c", 0.25, 0.9642, 0.7392], ["O", "2c", 0.25, 1.0204, 0.2483], ["O", "4d", -0.0285, 0.7549, 0.7475], ["O", "4d", 0.0257, 0.7507, 0.254]], "relaxed_in": "r²SCAN+U (U = 1.7 eV on Mn and 1.4 eV on Ti)", "starting_structure": "a calculated one from the Materials Project"}, "ground_state": {"method": "r²SCAN+U", "program": "dft", "energy_above_hull_meV_per_atom": 35}, "notes_on_the_results": {"notes": ["By their coarse meshes of k-points, the list's energies can be several meV off.", "Spins are opposed in all of the Mn1–Mn3 pairs at 3.80 Å and in all of the Mn1–Mn2 pairs at 3.80 Å. The spins form alternating (111) layers, 2.2 Å apart. The pairs that O bridges at over 140° are Mn–O–Mn at 3.80 Å (163 to 180°) and 3.86 Å (180°), all opposed.", "This is the lowest state found from 50 collinear starts. The list's distances and energies, per Mn, are from rougher runs with fewer k-points, on the structure relaxed from parallel spins. With the two compared states relaxed and with the full k-points, this state lies 42 meV per Mn below parallel spins. The list leaves out further states, from −34 up. In the list, the state at 0 is a metal."]}}